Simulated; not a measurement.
{"series": "XPS shifts: oxygen vacancies in amorphous In–Ga oxides", "what_changes": "Ga's share of the cations, and the rate of cooling where the members' names differ in it", "about": "These values are gathered from the members' own records, and the series may have further members that aren't given here. A pair of members is compared in the methods that have both. The methods disagree on it if two put it in opposite orders, each by more than any stated margin, and it's otherwise too close to tell if one is within that margin. Signs are counted likewise. A percentage is null where the mean size is within the margin. Agreement between methods doesn't show that they're right.", "quantities": [{"quantity": "the mean over a film of the In 3d shift of a metal with a share of the trapped electrons at charge 0, with the hole, in eV", "methods_and_checks": ["Plane-wave PAW DFT in VASP 6.6.1, with the potentials In_d, Ga_d_GW, Zn, O and H, at 450 eV, in a periodic amorphous cell of about 72 metal atoms, made self-consistent at the one k-point (¼, ¼, ¼). Each run begins with a rough one in PBEsol, which in a charged cell gives a BRMIX warning, as it starts from neutral atoms. Every run is a single point at a structure that r²SCAN relaxed in our DFT code, in a cell that a learned potential had quenched. A defect's structure is a minimum from a search about one site. It needn't be the lowest there, nor its charge the stable one. The cell has one defect for about 100 O, and a uniform background cancels any charge. Its O are matched to the perfect film's by the least movement, which also names any vacant site, and a distance from the defect is from the nearest of that site and its H. r²SCAN and LAK are meta-GGAs, and HSE06 is a screened hybrid. A shift is a core electron's binding energy, as XPS sees it, less its element's mean in the perfect cell. An initial-state shift has no hole, and is that of the depth of r²SCAN's 1s level, for the metals too. A shift with the hole comes from the cost in total energy of taking an electron from one atom's O 1s, In 3d, Ga 2p or Zn 2p shell and out of the cell, while the valence electrons relax, without spin, and the atoms and the other core electrons are held. That cost less the 1s level's depth is set against its mean over eight O, or two atoms of that metal, drawn at random from the perfect cell, and the difference is added to the initial-state shift. A defect's cell is aligned with the perfect one on the levels of the half of the atoms that lie furthest from the defect. The atoms described are any hydroxyl's O, the nearest metal to any H on metal and, where electrons are trapped, the nearby metal or pair of metals whose spheres gain most s electrons in r²SCAN. Beside an H, those must also match the metals that hold the electrons in our DFT code. If that leaves no O or no metal, the most changed one is added, which is that within 4 Å whose 1s level the defect moves most, up or down. In, Ga and Zn count as bonded to O within 2.65, 2.35 and 2.5 Å, and to H within 2.45, 2.2 and 2.25, and H to O within 1.3. An initial-state shift can have the wrong sign beside a defect: in our first 450 or so defects, r²SCAN's hole added 0.4 to 1.0 eV at a hydroxyl, and took 0.3 to 1.0 eV from a metal with trapped electrons, 0.2 ± 0.1 from a hydride's metal and 0.1 ± 0.2 from an O beside a vacancy. Beside a charged defect that was alone, with no free carriers, the shifts would be roughly 0.2 eV higher for each positive charge and lower for each negative one, which can be 100% of them, and that isn't added. The few drawn atoms leave the zero of the shifts with a hole unsure by about 0.04 eV, or 8% of a shift of 0.5 eV. In five defects' cells, a cutoff of 600 eV or four k-points moved r²SCAN's shifts by at most 0.01 eV, or 2% of their mean size. Between gases, such shifts were within about 5% of those of PySCF with all electrons, though each metal had only two or three gases. No larger cell was tried, and no second code has repeated a film. Against hydroxyls' measured O 1s shifts in eight crystalline hydroxides and oxyhydroxides, r²SCAN's were 14% (0.16 eV) off on average, mostly too small, which passes our bar of 25%. LAK's and HSE06's were 12% off. In amorphous InGaZnO₄, ZnGa₂O₄ and ZnAl₂O₄, seven separations of O 1s from a metal's line, less the same in that metal's own oxide, were 92% (0.23 eV) off in r²SCAN, which misses that bar, though the sources themselves scatter by 0.1 to 0.3 eV. The shifts of metal–metal bonds in GaSe and InSe had the right sign and were 33% too small, but are too few for a test. No shift at a vacancy or a hydride was checked. Sites with no such form, which can be most of them, give no value. Two sites that lead to one form count once, and a quantity is over those that have it in all its methods. The methods share their atoms, so they can agree on a difference that is only the sample's scatter."], "members": [{"member": "In:Ga:Zn = 1:0:0, cooled at 30 K/ps", "note": "Over 36 values, with a standard error of about 0.04. In 24, the form is shallow in r²SCAN, and may ionise in a larger cell. In 8, the form relaxes to another structure in HSE06. In 5, the form leaves a lasting rearrangement of the film.", "r²SCAN": -0.28, "LAK": -0.31, "HSE06": -0.35}, {"member": "In:Ga:Zn = 3:1:0, cooled at 10 K/ps", "note": "Over 35 values, with a standard error of about 0.03. In 18, the form is shallow in r²SCAN, and may ionise in a larger cell. In 3, the form leaves a lasting rearrangement of the film. In 2, the form relaxes to another structure in HSE06.", "r²SCAN": -0.33, "LAK": -0.35, "HSE06": -0.4}, {"member": "In:Ga:Zn = 2:1:0, cooled at 10 K/ps", "note": "Over 40 values, with a standard error of about 0.04. In 5, the form leaves a lasting rearrangement of the film. In 12, the form is shallow in r²SCAN, and may ionise in a larger cell. In 2, the form relaxes to another structure in HSE06.", "r²SCAN": -0.33, "LAK": -0.34, "HSE06": -0.39}, {"member": "In:Ga:Zn = 1:1:0, cooled at 10 K/ps", "note": "Over 30 values, with a standard error of about 0.05. In 1, the form is shallow in r²SCAN, and may ionise in a larger cell. In 4, the form leaves a lasting rearrangement of the film. In 1, the form relaxes to another structure in HSE06.", "r²SCAN": -0.31, "LAK": -0.32, "HSE06": -0.36}, {"member": "In:Ga:Zn = 1:2:0, cooled at 10 K/ps", "note": "Over 25 values, with a standard error of about 0.07. In 2, the form leaves a lasting rearrangement of the film. In 1, the form is shallow in r²SCAN, and may ionise in a larger cell.", "r²SCAN": -0.32, "LAK": -0.33, "HSE06": -0.36}, {"member": "In:Ga:Zn = 1:5:0, cooled at 10 K/ps", "note": "Over 11 values, with a standard error of about 0.08. In 1, the form leaves a lasting rearrangement of the film.", "r²SCAN": -0.34, "LAK": -0.34, "HSE06": -0.39}], "agreement": {"margin": 0.11, "all methods": {"on_each_member's_sign": {"agree": 6, "disagree": 0}, "on_each_pair's_order": {"agree": 0, "disagree": 0, "too_close_to_tell": 15}}, "LAK against r²SCAN": {"on_each_member's_sign": {"agree": 6, "disagree": 0}, "on_each_pair's_order": {"agree": 0, "disagree": 0, "too_close_to_tell": 15}, "mean_difference": -0.0133, "mean_absolute_difference_as_percent_of_the_mean_size": 4.2, "mean_absolute_difference_in_changes_between_members_as_percent_of_their_mean_size": null}, "HSE06 against r²SCAN": {"on_each_member's_sign": {"agree": 6, "disagree": 0}, "on_each_pair's_order": {"agree": 0, "disagree": 0, "too_close_to_tell": 15}, "mean_difference": -0.0567, "mean_absolute_difference_as_percent_of_the_mean_size": 17.8, "mean_absolute_difference_in_changes_between_members_as_percent_of_their_mean_size": null}}}, {"quantity": "the mean over a film of the In 3d shift of the most changed metal within 4 Å at charge +2, with the hole, in eV", "methods_and_checks": ["Plane-wave PAW DFT in VASP 6.6.1, with the potentials In_d, Ga_d_GW, Zn, O and H, at 450 eV, in a periodic amorphous cell of about 72 metal atoms, made self-consistent at the one k-point (¼, ¼, ¼). Each run begins with a rough one in PBEsol, which in a charged cell gives a BRMIX warning, as it starts from neutral atoms. Every run is a single point at a structure that r²SCAN relaxed in our DFT code, in a cell that a learned potential had quenched. A defect's structure is a minimum from a search about one site. It needn't be the lowest there, nor its charge the stable one. The cell has one defect for about 100 O, and a uniform background cancels any charge. Its O are matched to the perfect film's by the least movement, which also names any vacant site, and a distance from the defect is from the nearest of that site and its H. r²SCAN and LAK are meta-GGAs, and HSE06 is a screened hybrid. A shift is a core electron's binding energy, as XPS sees it, less its element's mean in the perfect cell. An initial-state shift has no hole, and is that of the depth of r²SCAN's 1s level, for the metals too. A shift with the hole comes from the cost in total energy of taking an electron from one atom's O 1s, In 3d, Ga 2p or Zn 2p shell and out of the cell, while the valence electrons relax, without spin, and the atoms and the other core electrons are held. That cost less the 1s level's depth is set against its mean over eight O, or two atoms of that metal, drawn at random from the perfect cell, and the difference is added to the initial-state shift. A defect's cell is aligned with the perfect one on the levels of the half of the atoms that lie furthest from the defect. The atoms described are any hydroxyl's O, the nearest metal to any H on metal and, where electrons are trapped, the nearby metal or pair of metals whose spheres gain most s electrons in r²SCAN. Beside an H, those must also match the metals that hold the electrons in our DFT code. If that leaves no O or no metal, the most changed one is added, which is that within 4 Å whose 1s level the defect moves most, up or down. In, Ga and Zn count as bonded to O within 2.65, 2.35 and 2.5 Å, and to H within 2.45, 2.2 and 2.25, and H to O within 1.3. An initial-state shift can have the wrong sign beside a defect: in our first 450 or so defects, r²SCAN's hole added 0.4 to 1.0 eV at a hydroxyl, and took 0.3 to 1.0 eV from a metal with trapped electrons, 0.2 ± 0.1 from a hydride's metal and 0.1 ± 0.2 from an O beside a vacancy. Beside a charged defect that was alone, with no free carriers, the shifts would be roughly 0.2 eV higher for each positive charge and lower for each negative one, which can be 100% of them, and that isn't added. The few drawn atoms leave the zero of the shifts with a hole unsure by about 0.04 eV, or 8% of a shift of 0.5 eV. In five defects' cells, a cutoff of 600 eV or four k-points moved r²SCAN's shifts by at most 0.01 eV, or 2% of their mean size. Between gases, such shifts were within about 5% of those of PySCF with all electrons, though each metal had only two or three gases. No larger cell was tried, and no second code has repeated a film. Against hydroxyls' measured O 1s shifts in eight crystalline hydroxides and oxyhydroxides, r²SCAN's were 14% (0.16 eV) off on average, mostly too small, which passes our bar of 25%. LAK's and HSE06's were 12% off. In amorphous InGaZnO₄, ZnGa₂O₄ and ZnAl₂O₄, seven separations of O 1s from a metal's line, less the same in that metal's own oxide, were 92% (0.23 eV) off in r²SCAN, which misses that bar, though the sources themselves scatter by 0.1 to 0.3 eV. The shifts of metal–metal bonds in GaSe and InSe had the right sign and were 33% too small, but are too few for a test. No shift at a vacancy or a hydride was checked. Sites with no such form, which can be most of them, give no value. Two sites that lead to one form count once, and a quantity is over those that have it in all its methods. The methods share their atoms, so they can agree on a difference that is only the sample's scatter."], "members": [{"member": "In:Ga:Zn = 1:0:0, cooled at 30 K/ps", "note": "Over 29 values, with a standard error of about 0.05. In 10, the form leaves a lasting rearrangement of the film. In 1, the form relaxes to another structure in HSE06. In 2, the form lies over another that a wider search found at its site.", "r²SCAN": 0.36, "LAK": 0.36, "HSE06": 0.39}, {"member": "In:Ga:Zn = 3:1:0, cooled at 10 K/ps", "note": "Over 27 values, with a standard error of about 0.05. In 12, the form leaves a lasting rearrangement of the film. In 6, the form lies over another that a wider search found at its site. In 1, the form relaxes to another structure in HSE06.", "r²SCAN": 0.38, "LAK": 0.39, "HSE06": 0.41}, {"member": "In:Ga:Zn = 2:1:0, cooled at 10 K/ps", "note": "Over 21 values, with a standard error of about 0.08. In 6, the form leaves a lasting rearrangement of the film. In 4, the form lies over another that a wider search found at its site.", "r²SCAN": 0.26, "LAK": 0.27, "HSE06": 0.3}, {"member": "In:Ga:Zn = 1:1:0, cooled at 10 K/ps", "note": "Over 27 values, with a standard error of about 0.07. In 8, the form leaves a lasting rearrangement of the film. In 7, the form lies over another that a wider search found at its site. In 1, the form relaxes to another structure in HSE06.", "r²SCAN": 0.29, "LAK": 0.29, "HSE06": 0.33}, {"member": "In:Ga:Zn = 1:2:0, cooled at 10 K/ps", "note": "Over 16 values, with a standard error of about 0.07. In 4, the form lies over another that a wider search found at its site. In 8, the form leaves a lasting rearrangement of the film.", "r²SCAN": 0.24, "LAK": 0.24, "HSE06": 0.27}, {"member": "In:Ga:Zn = 1:5:0, cooled at 10 K/ps", "note": "Over 6 values, with a standard error of about 0.08. In 5, the form leaves a lasting rearrangement of the film. In 1, the form lies over another that a wider search found at its site. In 2, the form relaxes to another structure in HSE06.", "r²SCAN": 0.41, "LAK": 0.42, "HSE06": 0.44}], "agreement": {"margin": 0.12, "all methods": {"on_each_member's_sign": {"agree": 6, "disagree": 0}, "on_each_pair's_order": {"agree": 3, "disagree": 0, "too_close_to_tell": 12}}, "LAK against r²SCAN": {"on_each_member's_sign": {"agree": 6, "disagree": 0}, "on_each_pair's_order": {"agree": 3, "disagree": 0, "too_close_to_tell": 12}, "mean_difference": 0.005, "mean_absolute_difference_as_percent_of_the_mean_size": 1.5, "mean_absolute_difference_in_changes_between_members_as_percent_of_their_mean_size": null}, "HSE06 against r²SCAN": {"on_each_member's_sign": {"agree": 6, "disagree": 0}, "on_each_pair's_order": {"agree": 3, "disagree": 0, "too_close_to_tell": 12}, "mean_difference": 0.0333, "mean_absolute_difference_as_percent_of_the_mean_size": 10.3, "mean_absolute_difference_in_changes_between_members_as_percent_of_their_mean_size": null}}}, {"quantity": "the mean over a film of the O 1s shift of the most changed O within 4 Å at charge +2, with the hole, in eV", "methods_and_checks": ["Plane-wave PAW DFT in VASP 6.6.1, with the potentials In_d, Ga_d_GW, Zn, O and H, at 450 eV, in a periodic amorphous cell of about 72 metal atoms, made self-consistent at the one k-point (¼, ¼, ¼). Each run begins with a rough one in PBEsol, which in a charged cell gives a BRMIX warning, as it starts from neutral atoms. Every run is a single point at a structure that r²SCAN relaxed in our DFT code, in a cell that a learned potential had quenched. A defect's structure is a minimum from a search about one site. It needn't be the lowest there, nor its charge the stable one. The cell has one defect for about 100 O, and a uniform background cancels any charge. Its O are matched to the perfect film's by the least movement, which also names any vacant site, and a distance from the defect is from the nearest of that site and its H. r²SCAN and LAK are meta-GGAs, and HSE06 is a screened hybrid. A shift is a core electron's binding energy, as XPS sees it, less its element's mean in the perfect cell. An initial-state shift has no hole, and is that of the depth of r²SCAN's 1s level, for the metals too. A shift with the hole comes from the cost in total energy of taking an electron from one atom's O 1s, In 3d, Ga 2p or Zn 2p shell and out of the cell, while the valence electrons relax, without spin, and the atoms and the other core electrons are held. That cost less the 1s level's depth is set against its mean over eight O, or two atoms of that metal, drawn at random from the perfect cell, and the difference is added to the initial-state shift. A defect's cell is aligned with the perfect one on the levels of the half of the atoms that lie furthest from the defect. The atoms described are any hydroxyl's O, the nearest metal to any H on metal and, where electrons are trapped, the nearby metal or pair of metals whose spheres gain most s electrons in r²SCAN. Beside an H, those must also match the metals that hold the electrons in our DFT code. If that leaves no O or no metal, the most changed one is added, which is that within 4 Å whose 1s level the defect moves most, up or down. In, Ga and Zn count as bonded to O within 2.65, 2.35 and 2.5 Å, and to H within 2.45, 2.2 and 2.25, and H to O within 1.3. An initial-state shift can have the wrong sign beside a defect: in our first 450 or so defects, r²SCAN's hole added 0.4 to 1.0 eV at a hydroxyl, and took 0.3 to 1.0 eV from a metal with trapped electrons, 0.2 ± 0.1 from a hydride's metal and 0.1 ± 0.2 from an O beside a vacancy. Beside a charged defect that was alone, with no free carriers, the shifts would be roughly 0.2 eV higher for each positive charge and lower for each negative one, which can be 100% of them, and that isn't added. The few drawn atoms leave the zero of the shifts with a hole unsure by about 0.04 eV, or 8% of a shift of 0.5 eV. In five defects' cells, a cutoff of 600 eV or four k-points moved r²SCAN's shifts by at most 0.01 eV, or 2% of their mean size. Between gases, such shifts were within about 5% of those of PySCF with all electrons, though each metal had only two or three gases. No larger cell was tried, and no second code has repeated a film. Against hydroxyls' measured O 1s shifts in eight crystalline hydroxides and oxyhydroxides, r²SCAN's were 14% (0.16 eV) off on average, mostly too small, which passes our bar of 25%. LAK's and HSE06's were 12% off. In amorphous InGaZnO₄, ZnGa₂O₄ and ZnAl₂O₄, seven separations of O 1s from a metal's line, less the same in that metal's own oxide, were 92% (0.23 eV) off in r²SCAN, which misses that bar, though the sources themselves scatter by 0.1 to 0.3 eV. The shifts of metal–metal bonds in GaSe and InSe had the right sign and were 33% too small, but are too few for a test. No shift at a vacancy or a hydride was checked. Sites with no such form, which can be most of them, give no value. Two sites that lead to one form count once, and a quantity is over those that have it in all its methods. The methods share their atoms, so they can agree on a difference that is only the sample's scatter."], "members": [{"member": "In:Ga:Zn = 1:0:0, cooled at 30 K/ps", "note": "Over 29 values, with a standard error of about 0.07. In 10, the form leaves a lasting rearrangement of the film. In 1, the form relaxes to another structure in HSE06. In 2, the form lies over another that a wider search found at its site.", "r²SCAN": 0.33, "LAK": 0.35, "HSE06": 0.34}, {"member": "In:Ga:Zn = 3:1:0, cooled at 10 K/ps", "note": "Over 35 values, with a standard error of about 0.07. In 14, the form leaves a lasting rearrangement of the film. In 8, the form lies over another that a wider search found at its site. In 2, the form relaxes to another structure in HSE06.", "r²SCAN": 0.4, "LAK": 0.41, "HSE06": 0.42}, {"member": "In:Ga:Zn = 2:1:0, cooled at 10 K/ps", "note": "Over 35 values, with a standard error of about 0.07. In 12, the form leaves a lasting rearrangement of the film. In 2, the form relaxes to another structure in HSE06. In 9, the form lies over another that a wider search found at its site.", "r²SCAN": 0.28, "LAK": 0.3, "HSE06": 0.3}, {"member": "In:Ga:Zn = 1:1:0, cooled at 10 K/ps", "note": "Over 38 values, with a standard error of about 0.08. In 12, the form leaves a lasting rearrangement of the film. In 12, the form lies over another that a wider search found at its site. In 1, the form relaxes to another structure in HSE06.", "r²SCAN": 0.33, "LAK": 0.34, "HSE06": 0.34}, {"member": "In:Ga:Zn = 1:2:0, cooled at 10 K/ps", "note": "Over 37 values, with a standard error of about 0.07. In 16, the form leaves a lasting rearrangement of the film. In 12, the form lies over another that a wider search found at its site.", "r²SCAN": 0.38, "LAK": 0.39, "HSE06": 0.39}, {"member": "In:Ga:Zn = 1:5:0, cooled at 10 K/ps", "note": "Over 38 values, with a standard error of about 0.10. In 9, the form lies over another that a wider search found at its site. In 20, the form leaves a lasting rearrangement of the film. In 2, the form relaxes to another structure in HSE06.", "r²SCAN": 0.41, "LAK": 0.43, "HSE06": 0.43}, {"member": "In:Ga:Zn = 0:1:0, cooled at 10 K/ps", "note": "Over 39 values, with a standard error of about 0.08. In 10, the form lies over another that a wider search found at its site. In 15, the form leaves a lasting rearrangement of the film. In 2, the form relaxes to another structure in HSE06.", "r²SCAN": 0.34, "LAK": 0.35, "HSE06": 0.35}], "agreement": {"margin": 0.15, "all methods": {"on_each_member's_sign": {"agree": 7, "disagree": 0}, "on_each_pair's_order": {"agree": 0, "disagree": 0, "too_close_to_tell": 21}}, "LAK against r²SCAN": {"on_each_member's_sign": {"agree": 7, "disagree": 0}, "on_each_pair's_order": {"agree": 0, "disagree": 0, "too_close_to_tell": 21}, "mean_difference": 0.0143, "mean_absolute_difference_as_percent_of_the_mean_size": 4.0, "mean_absolute_difference_in_changes_between_members_as_percent_of_their_mean_size": null}, "HSE06 against r²SCAN": {"on_each_member's_sign": {"agree": 7, "disagree": 0}, "on_each_pair's_order": {"agree": 0, "disagree": 0, "too_close_to_tell": 21}, "mean_difference": 0.0143, "mean_absolute_difference_as_percent_of_the_mean_size": 4.0, "mean_absolute_difference_in_changes_between_members_as_percent_of_their_mean_size": null}}}, {"quantity": "the mean over a film of the O 1s shift of the most changed O within 4 Å at charge 0, with the hole, in eV", "methods_and_checks": ["Plane-wave PAW DFT in VASP 6.6.1, with the potentials In_d, Ga_d_GW, Zn, O and H, at 450 eV, in a periodic amorphous cell of about 72 metal atoms, made self-consistent at the one k-point (¼, ¼, ¼). Each run begins with a rough one in PBEsol, which in a charged cell gives a BRMIX warning, as it starts from neutral atoms. Every run is a single point at a structure that r²SCAN relaxed in our DFT code, in a cell that a learned potential had quenched. A defect's structure is a minimum from a search about one site. It needn't be the lowest there, nor its charge the stable one. The cell has one defect for about 100 O, and a uniform background cancels any charge. Its O are matched to the perfect film's by the least movement, which also names any vacant site, and a distance from the defect is from the nearest of that site and its H. r²SCAN and LAK are meta-GGAs, and HSE06 is a screened hybrid. A shift is a core electron's binding energy, as XPS sees it, less its element's mean in the perfect cell. An initial-state shift has no hole, and is that of the depth of r²SCAN's 1s level, for the metals too. A shift with the hole comes from the cost in total energy of taking an electron from one atom's O 1s, In 3d, Ga 2p or Zn 2p shell and out of the cell, while the valence electrons relax, without spin, and the atoms and the other core electrons are held. That cost less the 1s level's depth is set against its mean over eight O, or two atoms of that metal, drawn at random from the perfect cell, and the difference is added to the initial-state shift. A defect's cell is aligned with the perfect one on the levels of the half of the atoms that lie furthest from the defect. The atoms described are any hydroxyl's O, the nearest metal to any H on metal and, where electrons are trapped, the nearby metal or pair of metals whose spheres gain most s electrons in r²SCAN. Beside an H, those must also match the metals that hold the electrons in our DFT code. If that leaves no O or no metal, the most changed one is added, which is that within 4 Å whose 1s level the defect moves most, up or down. In, Ga and Zn count as bonded to O within 2.65, 2.35 and 2.5 Å, and to H within 2.45, 2.2 and 2.25, and H to O within 1.3. An initial-state shift can have the wrong sign beside a defect: in our first 450 or so defects, r²SCAN's hole added 0.4 to 1.0 eV at a hydroxyl, and took 0.3 to 1.0 eV from a metal with trapped electrons, 0.2 ± 0.1 from a hydride's metal and 0.1 ± 0.2 from an O beside a vacancy. Beside a charged defect that was alone, with no free carriers, the shifts would be roughly 0.2 eV higher for each positive charge and lower for each negative one, which can be 100% of them, and that isn't added. The few drawn atoms leave the zero of the shifts with a hole unsure by about 0.04 eV, or 8% of a shift of 0.5 eV. In five defects' cells, a cutoff of 600 eV or four k-points moved r²SCAN's shifts by at most 0.01 eV, or 2% of their mean size. Between gases, such shifts were within about 5% of those of PySCF with all electrons, though each metal had only two or three gases. No larger cell was tried, and no second code has repeated a film. Against hydroxyls' measured O 1s shifts in eight crystalline hydroxides and oxyhydroxides, r²SCAN's were 14% (0.16 eV) off on average, mostly too small, which passes our bar of 25%. LAK's and HSE06's were 12% off. In amorphous InGaZnO₄, ZnGa₂O₄ and ZnAl₂O₄, seven separations of O 1s from a metal's line, less the same in that metal's own oxide, were 92% (0.23 eV) off in r²SCAN, which misses that bar, though the sources themselves scatter by 0.1 to 0.3 eV. The shifts of metal–metal bonds in GaSe and InSe had the right sign and were 33% too small, but are too few for a test. No shift at a vacancy or a hydride was checked. Sites with no such form, which can be most of them, give no value. Two sites that lead to one form count once, and a quantity is over those that have it in all its methods. The methods share their atoms, so they can agree on a difference that is only the sample's scatter."], "members": [{"member": "In:Ga:Zn = 1:0:0, cooled at 30 K/ps", "note": "Over 21 values, with a standard error of about 0.06. In 15, the form is shallow in r²SCAN, and may ionise in a larger cell. In 5, the form relaxes to another structure in HSE06. In 4, the form leaves a lasting rearrangement of the film.", "r²SCAN": 0.06, "LAK": 0.04, "HSE06": 0.04}, {"member": "In:Ga:Zn = 3:1:0, cooled at 10 K/ps", "note": "Over 28 values, with a standard error of about 0.08. In 12, the form is shallow in r²SCAN, and may ionise in a larger cell. In 2, the form leaves a lasting rearrangement of the film. In 2, the form relaxes to another structure in HSE06.", "r²SCAN": 0.01, "LAK": -0.02, "HSE06": -0.02}, {"member": "In:Ga:Zn = 2:1:0, cooled at 10 K/ps", "note": "Over 29 values, with a standard error of about 0.08. In 5, the form leaves a lasting rearrangement of the film. In 8, the form is shallow in r²SCAN, and may ionise in a larger cell. In 2, the form relaxes to another structure in HSE06.", "r²SCAN": 0.04, "LAK": 0.02, "HSE06": 0.02}, {"member": "In:Ga:Zn = 1:1:0, cooled at 10 K/ps", "note": "Over 32 values, with a standard error of about 0.09. In 1, the form is shallow in r²SCAN, and may ionise in a larger cell. In 4, the form leaves a lasting rearrangement of the film. In 1, the form relaxes to another structure in HSE06.", "r²SCAN": -0.05, "LAK": -0.07, "HSE06": -0.07}, {"member": "In:Ga:Zn = 1:2:0, cooled at 10 K/ps", "note": "Over 33 values, with a standard error of about 0.08. In 4, the form leaves a lasting rearrangement of the film. In 1, the form is shallow in r²SCAN, and may ionise in a larger cell.", "r²SCAN": -0.13, "LAK": -0.14, "HSE06": -0.14}, {"member": "In:Ga:Zn = 1:5:0, cooled at 10 K/ps", "note": "Over 32 values, with a standard error of about 0.11. In 6, the form leaves a lasting rearrangement of the film.", "r²SCAN": -0.17, "LAK": -0.17, "HSE06": -0.18}, {"member": "In:Ga:Zn = 0:1:0, cooled at 10 K/ps", "note": "Over 33 values, with a standard error of about 0.09. In 6, the form leaves a lasting rearrangement of the film. In 1, the form lies over another that a wider search found at its site.", "r²SCAN": 0.05, "LAK": 0.04, "HSE06": 0.04}], "agreement": {"margin": 0.15, "all methods": {"on_each_member's_sign": {"agree": 1, "disagree": 0, "too_close_to_tell": 6}, "on_each_pair's_order": {"agree": 6, "disagree": 0, "too_close_to_tell": 15}}, "LAK against r²SCAN": {"on_each_member's_sign": {"agree": 1, "disagree": 0, "too_close_to_tell": 6}, "on_each_pair's_order": {"agree": 6, "disagree": 0, "too_close_to_tell": 15}, "mean_difference": -0.0157, "mean_absolute_difference_as_percent_of_the_mean_size": null, "mean_absolute_difference_in_changes_between_members_as_percent_of_their_mean_size": null}, "HSE06 against r²SCAN": {"on_each_member's_sign": {"agree": 1, "disagree": 0, "too_close_to_tell": 6}, "on_each_pair's_order": {"agree": 7, "disagree": 0, "too_close_to_tell": 14}, "mean_difference": -0.0171, "mean_absolute_difference_as_percent_of_the_mean_size": null, "mean_absolute_difference_in_changes_between_members_as_percent_of_their_mean_size": null}}}, {"quantity": "the mean over a film of the change from the perfect film in the mean initial-state shift of the O within 4 Å of the defect at charge +2, in eV", "methods_and_checks": ["Plane-wave PAW DFT in VASP 6.6.1, with the potentials In_d, Ga_d_GW, Zn, O and H, at 450 eV, in a periodic amorphous cell of about 72 metal atoms, made self-consistent at the one k-point (¼, ¼, ¼). Each run begins with a rough one in PBEsol, which in a charged cell gives a BRMIX warning, as it starts from neutral atoms. Every run is a single point at a structure that r²SCAN relaxed in our DFT code, in a cell that a learned potential had quenched. A defect's structure is a minimum from a search about one site. It needn't be the lowest there, nor its charge the stable one. The cell has one defect for about 100 O, and a uniform background cancels any charge. Its O are matched to the perfect film's by the least movement, which also names any vacant site, and a distance from the defect is from the nearest of that site and its H. r²SCAN and LAK are meta-GGAs, and HSE06 is a screened hybrid. A shift is a core electron's binding energy, as XPS sees it, less its element's mean in the perfect cell. An initial-state shift has no hole, and is that of the depth of r²SCAN's 1s level, for the metals too. A shift with the hole comes from the cost in total energy of taking an electron from one atom's O 1s, In 3d, Ga 2p or Zn 2p shell and out of the cell, while the valence electrons relax, without spin, and the atoms and the other core electrons are held. That cost less the 1s level's depth is set against its mean over eight O, or two atoms of that metal, drawn at random from the perfect cell, and the difference is added to the initial-state shift. A defect's cell is aligned with the perfect one on the levels of the half of the atoms that lie furthest from the defect. The atoms described are any hydroxyl's O, the nearest metal to any H on metal and, where electrons are trapped, the nearby metal or pair of metals whose spheres gain most s electrons in r²SCAN. Beside an H, those must also match the metals that hold the electrons in our DFT code. If that leaves no O or no metal, the most changed one is added, which is that within 4 Å whose 1s level the defect moves most, up or down. In, Ga and Zn count as bonded to O within 2.65, 2.35 and 2.5 Å, and to H within 2.45, 2.2 and 2.25, and H to O within 1.3. An initial-state shift can have the wrong sign beside a defect: in our first 450 or so defects, r²SCAN's hole added 0.4 to 1.0 eV at a hydroxyl, and took 0.3 to 1.0 eV from a metal with trapped electrons, 0.2 ± 0.1 from a hydride's metal and 0.1 ± 0.2 from an O beside a vacancy. Beside a charged defect that was alone, with no free carriers, the shifts would be roughly 0.2 eV higher for each positive charge and lower for each negative one, which can be 100% of them, and that isn't added. The few drawn atoms leave the zero of the shifts with a hole unsure by about 0.04 eV, or 8% of a shift of 0.5 eV. In five defects' cells, a cutoff of 600 eV or four k-points moved r²SCAN's shifts by at most 0.01 eV, or 2% of their mean size. Between gases, such shifts were within about 5% of those of PySCF with all electrons, though each metal had only two or three gases. No larger cell was tried, and no second code has repeated a film. Against hydroxyls' measured O 1s shifts in eight crystalline hydroxides and oxyhydroxides, r²SCAN's were 14% (0.16 eV) off on average, mostly too small, which passes our bar of 25%. LAK's and HSE06's were 12% off. In amorphous InGaZnO₄, ZnGa₂O₄ and ZnAl₂O₄, seven separations of O 1s from a metal's line, less the same in that metal's own oxide, were 92% (0.23 eV) off in r²SCAN, which misses that bar, though the sources themselves scatter by 0.1 to 0.3 eV. The shifts of metal–metal bonds in GaSe and InSe had the right sign and were 33% too small, but are too few for a test. No shift at a vacancy or a hydride was checked. Sites with no such form, which can be most of them, give no value. Two sites that lead to one form count once, and a quantity is over those that have it in all its methods. The methods share their atoms, so they can agree on a difference that is only the sample's scatter."], "members": [{"member": "In:Ga:Zn = 1:0:0, cooled at 30 K/ps", "note": "Over 29 values, with a standard error of about 0.02. In 10, the form leaves a lasting rearrangement of the film. In 1, the form relaxes to another structure in HSE06. In 2, the form lies over another that a wider search found at its site.", "r²SCAN": 0.18}, {"member": "In:Ga:Zn = 3:1:0, cooled at 10 K/ps", "note": "Over 35 values, with a standard error of about 0.02. In 14, the form leaves a lasting rearrangement of the film. In 8, the form lies over another that a wider search found at its site. In 2, the form relaxes to another structure in HSE06.", "r²SCAN": 0.18}, {"member": "In:Ga:Zn = 2:1:0, cooled at 10 K/ps", "note": "Over 35 values, with a standard error of about 0.02. In 12, the form leaves a lasting rearrangement of the film. In 2, the form relaxes to another structure in HSE06. In 9, the form lies over another that a wider search found at its site.", "r²SCAN": 0.18}, {"member": "In:Ga:Zn = 1:1:0, cooled at 10 K/ps", "note": "Over 38 values, with a standard error of about 0.02. In 12, the form leaves a lasting rearrangement of the film. In 12, the form lies over another that a wider search found at its site. In 1, the form relaxes to another structure in HSE06.", "r²SCAN": 0.16}, {"member": "In:Ga:Zn = 1:2:0, cooled at 10 K/ps", "note": "Over 37 values, with a standard error of about 0.02. In 16, the form leaves a lasting rearrangement of the film. In 12, the form lies over another that a wider search found at its site.", "r²SCAN": 0.18}, {"member": "In:Ga:Zn = 1:5:0, cooled at 10 K/ps", "note": "Over 38 values, with a standard error of about 0.03. In 9, the form lies over another that a wider search found at its site. In 20, the form leaves a lasting rearrangement of the film. In 2, the form relaxes to another structure in HSE06.", "r²SCAN": 0.18}, {"member": "In:Ga:Zn = 0:1:0, cooled at 10 K/ps", "note": "Over 39 values, with a standard error of about 0.03. In 10, the form lies over another that a wider search found at its site. In 15, the form leaves a lasting rearrangement of the film. In 2, the form relaxes to another structure in HSE06.", "r²SCAN": 0.25}]}, {"quantity": "the mean over a film of the change from the perfect film in the mean initial-state shift of the O within 4 Å of the defect at charge 0, in eV", "methods_and_checks": ["Plane-wave PAW DFT in VASP 6.6.1, with the potentials In_d, Ga_d_GW, Zn, O and H, at 450 eV, in a periodic amorphous cell of about 72 metal atoms, made self-consistent at the one k-point (¼, ¼, ¼). Each run begins with a rough one in PBEsol, which in a charged cell gives a BRMIX warning, as it starts from neutral atoms. Every run is a single point at a structure that r²SCAN relaxed in our DFT code, in a cell that a learned potential had quenched. A defect's structure is a minimum from a search about one site. It needn't be the lowest there, nor its charge the stable one. The cell has one defect for about 100 O, and a uniform background cancels any charge. Its O are matched to the perfect film's by the least movement, which also names any vacant site, and a distance from the defect is from the nearest of that site and its H. r²SCAN and LAK are meta-GGAs, and HSE06 is a screened hybrid. A shift is a core electron's binding energy, as XPS sees it, less its element's mean in the perfect cell. An initial-state shift has no hole, and is that of the depth of r²SCAN's 1s level, for the metals too. A shift with the hole comes from the cost in total energy of taking an electron from one atom's O 1s, In 3d, Ga 2p or Zn 2p shell and out of the cell, while the valence electrons relax, without spin, and the atoms and the other core electrons are held. That cost less the 1s level's depth is set against its mean over eight O, or two atoms of that metal, drawn at random from the perfect cell, and the difference is added to the initial-state shift. A defect's cell is aligned with the perfect one on the levels of the half of the atoms that lie furthest from the defect. The atoms described are any hydroxyl's O, the nearest metal to any H on metal and, where electrons are trapped, the nearby metal or pair of metals whose spheres gain most s electrons in r²SCAN. Beside an H, those must also match the metals that hold the electrons in our DFT code. If that leaves no O or no metal, the most changed one is added, which is that within 4 Å whose 1s level the defect moves most, up or down. In, Ga and Zn count as bonded to O within 2.65, 2.35 and 2.5 Å, and to H within 2.45, 2.2 and 2.25, and H to O within 1.3. An initial-state shift can have the wrong sign beside a defect: in our first 450 or so defects, r²SCAN's hole added 0.4 to 1.0 eV at a hydroxyl, and took 0.3 to 1.0 eV from a metal with trapped electrons, 0.2 ± 0.1 from a hydride's metal and 0.1 ± 0.2 from an O beside a vacancy. Beside a charged defect that was alone, with no free carriers, the shifts would be roughly 0.2 eV higher for each positive charge and lower for each negative one, which can be 100% of them, and that isn't added. The few drawn atoms leave the zero of the shifts with a hole unsure by about 0.04 eV, or 8% of a shift of 0.5 eV. In five defects' cells, a cutoff of 600 eV or four k-points moved r²SCAN's shifts by at most 0.01 eV, or 2% of their mean size. Between gases, such shifts were within about 5% of those of PySCF with all electrons, though each metal had only two or three gases. No larger cell was tried, and no second code has repeated a film. Against hydroxyls' measured O 1s shifts in eight crystalline hydroxides and oxyhydroxides, r²SCAN's were 14% (0.16 eV) off on average, mostly too small, which passes our bar of 25%. LAK's and HSE06's were 12% off. In amorphous InGaZnO₄, ZnGa₂O₄ and ZnAl₂O₄, seven separations of O 1s from a metal's line, less the same in that metal's own oxide, were 92% (0.23 eV) off in r²SCAN, which misses that bar, though the sources themselves scatter by 0.1 to 0.3 eV. The shifts of metal–metal bonds in GaSe and InSe had the right sign and were 33% too small, but are too few for a test. No shift at a vacancy or a hydride was checked. Sites with no such form, which can be most of them, give no value. Two sites that lead to one form count once, and a quantity is over those that have it in all its methods. The methods share their atoms, so they can agree on a difference that is only the sample's scatter."], "members": [{"member": "In:Ga:Zn = 1:0:0, cooled at 30 K/ps", "note": "Over 21 values, with a standard error of about 0.02. In 15, the form is shallow in r²SCAN, and may ionise in a larger cell. In 5, the form relaxes to another structure in HSE06. In 4, the form leaves a lasting rearrangement of the film.", "r²SCAN": 0.06}, {"member": "In:Ga:Zn = 3:1:0, cooled at 10 K/ps", "note": "Over 28 values, with a standard error of about 0.02. In 12, the form is shallow in r²SCAN, and may ionise in a larger cell. In 2, the form leaves a lasting rearrangement of the film. In 2, the form relaxes to another structure in HSE06.", "r²SCAN": 0.02}, {"member": "In:Ga:Zn = 2:1:0, cooled at 10 K/ps", "note": "Over 29 values, with a standard error of about 0.02. In 5, the form leaves a lasting rearrangement of the film. In 8, the form is shallow in r²SCAN, and may ionise in a larger cell. In 2, the form relaxes to another structure in HSE06.", "r²SCAN": 0.04}, {"member": "In:Ga:Zn = 1:1:0, cooled at 10 K/ps", "note": "Over 32 values, with a standard error of about 0.01. In 1, the form is shallow in r²SCAN, and may ionise in a larger cell. In 4, the form leaves a lasting rearrangement of the film. In 1, the form relaxes to another structure in HSE06.", "r²SCAN": 0.01}, {"member": "In:Ga:Zn = 1:2:0, cooled at 10 K/ps", "note": "Over 33 values, with a standard error of about 0.02. In 4, the form leaves a lasting rearrangement of the film. In 1, the form is shallow in r²SCAN, and may ionise in a larger cell.", "r²SCAN": 0.01}, {"member": "In:Ga:Zn = 1:5:0, cooled at 10 K/ps", "note": "Over 32 values, with a standard error of about 0.02. In 6, the form leaves a lasting rearrangement of the film.", "r²SCAN": -0.01}, {"member": "In:Ga:Zn = 0:1:0, cooled at 10 K/ps", "note": "Over 33 values, with a standard error of about 0.02. In 6, the form leaves a lasting rearrangement of the film. In 1, the form lies over another that a wider search found at its site.", "r²SCAN": 0.01}]}, {"quantity": "the mean over a film of the change from the perfect film in the number of the cell's O with an initial-state shift of over +0.8 eV at charge +2", "methods_and_checks": ["Plane-wave PAW DFT in VASP 6.6.1, with the potentials In_d, Ga_d_GW, Zn, O and H, at 450 eV, in a periodic amorphous cell of about 72 metal atoms, made self-consistent at the one k-point (¼, ¼, ¼). Each run begins with a rough one in PBEsol, which in a charged cell gives a BRMIX warning, as it starts from neutral atoms. Every run is a single point at a structure that r²SCAN relaxed in our DFT code, in a cell that a learned potential had quenched. A defect's structure is a minimum from a search about one site. It needn't be the lowest there, nor its charge the stable one. The cell has one defect for about 100 O, and a uniform background cancels any charge. Its O are matched to the perfect film's by the least movement, which also names any vacant site, and a distance from the defect is from the nearest of that site and its H. r²SCAN and LAK are meta-GGAs, and HSE06 is a screened hybrid. A shift is a core electron's binding energy, as XPS sees it, less its element's mean in the perfect cell. An initial-state shift has no hole, and is that of the depth of r²SCAN's 1s level, for the metals too. A shift with the hole comes from the cost in total energy of taking an electron from one atom's O 1s, In 3d, Ga 2p or Zn 2p shell and out of the cell, while the valence electrons relax, without spin, and the atoms and the other core electrons are held. That cost less the 1s level's depth is set against its mean over eight O, or two atoms of that metal, drawn at random from the perfect cell, and the difference is added to the initial-state shift. A defect's cell is aligned with the perfect one on the levels of the half of the atoms that lie furthest from the defect. The atoms described are any hydroxyl's O, the nearest metal to any H on metal and, where electrons are trapped, the nearby metal or pair of metals whose spheres gain most s electrons in r²SCAN. Beside an H, those must also match the metals that hold the electrons in our DFT code. If that leaves no O or no metal, the most changed one is added, which is that within 4 Å whose 1s level the defect moves most, up or down. In, Ga and Zn count as bonded to O within 2.65, 2.35 and 2.5 Å, and to H within 2.45, 2.2 and 2.25, and H to O within 1.3. An initial-state shift can have the wrong sign beside a defect: in our first 450 or so defects, r²SCAN's hole added 0.4 to 1.0 eV at a hydroxyl, and took 0.3 to 1.0 eV from a metal with trapped electrons, 0.2 ± 0.1 from a hydride's metal and 0.1 ± 0.2 from an O beside a vacancy. Beside a charged defect that was alone, with no free carriers, the shifts would be roughly 0.2 eV higher for each positive charge and lower for each negative one, which can be 100% of them, and that isn't added. The few drawn atoms leave the zero of the shifts with a hole unsure by about 0.04 eV, or 8% of a shift of 0.5 eV. In five defects' cells, a cutoff of 600 eV or four k-points moved r²SCAN's shifts by at most 0.01 eV, or 2% of their mean size. Between gases, such shifts were within about 5% of those of PySCF with all electrons, though each metal had only two or three gases. No larger cell was tried, and no second code has repeated a film. Against hydroxyls' measured O 1s shifts in eight crystalline hydroxides and oxyhydroxides, r²SCAN's were 14% (0.16 eV) off on average, mostly too small, which passes our bar of 25%. LAK's and HSE06's were 12% off. In amorphous InGaZnO₄, ZnGa₂O₄ and ZnAl₂O₄, seven separations of O 1s from a metal's line, less the same in that metal's own oxide, were 92% (0.23 eV) off in r²SCAN, which misses that bar, though the sources themselves scatter by 0.1 to 0.3 eV. The shifts of metal–metal bonds in GaSe and InSe had the right sign and were 33% too small, but are too few for a test. No shift at a vacancy or a hydride was checked. Sites with no such form, which can be most of them, give no value. Two sites that lead to one form count once, and a quantity is over those that have it in all its methods. The methods share their atoms, so they can agree on a difference that is only the sample's scatter."], "members": [{"member": "In:Ga:Zn = 1:0:0, cooled at 30 K/ps", "note": "Over 29 values, with a standard error of about 0.21. In 10, the form leaves a lasting rearrangement of the film. In 1, the form relaxes to another structure in HSE06. In 2, the form lies over another that a wider search found at its site.", "r²SCAN": 0.62}, {"member": "In:Ga:Zn = 3:1:0, cooled at 10 K/ps", "note": "Over 35 values, with a standard error of about 0.20. In 14, the form leaves a lasting rearrangement of the film. In 8, the form lies over another that a wider search found at its site. In 2, the form relaxes to another structure in HSE06.", "r²SCAN": 0.94}, {"member": "In:Ga:Zn = 2:1:0, cooled at 10 K/ps", "note": "Over 35 values, with a standard error of about 0.25. In 12, the form leaves a lasting rearrangement of the film. In 2, the form relaxes to another structure in HSE06. In 9, the form lies over another that a wider search found at its site.", "r²SCAN": 0.83}, {"member": "In:Ga:Zn = 1:1:0, cooled at 10 K/ps", "note": "Over 38 values, with a standard error of about 0.20. In 12, the form leaves a lasting rearrangement of the film. In 12, the form lies over another that a wider search found at its site. In 1, the form relaxes to another structure in HSE06.", "r²SCAN": 1.08}, {"member": "In:Ga:Zn = 1:2:0, cooled at 10 K/ps", "note": "Over 37 values, with a standard error of about 0.26. In 16, the form leaves a lasting rearrangement of the film. In 12, the form lies over another that a wider search found at its site."}, {"member": "In:Ga:Zn = 1:5:0, cooled at 10 K/ps", "note": "Over 38 values, with a standard error of about 0.37. In 9, the form lies over another that a wider search found at its site. In 20, the form leaves a lasting rearrangement of the film. In 2, the form relaxes to another structure in HSE06.", "r²SCAN": 2.26}, {"member": "In:Ga:Zn = 0:1:0, cooled at 10 K/ps", "note": "Over 39 values, with a standard error of about 0.33. In 10, the form lies over another that a wider search found at its site. In 15, the form leaves a lasting rearrangement of the film. In 2, the form relaxes to another structure in HSE06.", "r²SCAN": 1.95}]}, {"quantity": "the mean over a film of the change from the perfect film in the number of the cell's O with an initial-state shift of over +0.8 eV at charge 0", "methods_and_checks": ["Plane-wave PAW DFT in VASP 6.6.1, with the potentials In_d, Ga_d_GW, Zn, O and H, at 450 eV, in a periodic amorphous cell of about 72 metal atoms, made self-consistent at the one k-point (¼, ¼, ¼). Each run begins with a rough one in PBEsol, which in a charged cell gives a BRMIX warning, as it starts from neutral atoms. Every run is a single point at a structure that r²SCAN relaxed in our DFT code, in a cell that a learned potential had quenched. A defect's structure is a minimum from a search about one site. It needn't be the lowest there, nor its charge the stable one. The cell has one defect for about 100 O, and a uniform background cancels any charge. Its O are matched to the perfect film's by the least movement, which also names any vacant site, and a distance from the defect is from the nearest of that site and its H. r²SCAN and LAK are meta-GGAs, and HSE06 is a screened hybrid. A shift is a core electron's binding energy, as XPS sees it, less its element's mean in the perfect cell. An initial-state shift has no hole, and is that of the depth of r²SCAN's 1s level, for the metals too. A shift with the hole comes from the cost in total energy of taking an electron from one atom's O 1s, In 3d, Ga 2p or Zn 2p shell and out of the cell, while the valence electrons relax, without spin, and the atoms and the other core electrons are held. That cost less the 1s level's depth is set against its mean over eight O, or two atoms of that metal, drawn at random from the perfect cell, and the difference is added to the initial-state shift. A defect's cell is aligned with the perfect one on the levels of the half of the atoms that lie furthest from the defect. The atoms described are any hydroxyl's O, the nearest metal to any H on metal and, where electrons are trapped, the nearby metal or pair of metals whose spheres gain most s electrons in r²SCAN. Beside an H, those must also match the metals that hold the electrons in our DFT code. If that leaves no O or no metal, the most changed one is added, which is that within 4 Å whose 1s level the defect moves most, up or down. In, Ga and Zn count as bonded to O within 2.65, 2.35 and 2.5 Å, and to H within 2.45, 2.2 and 2.25, and H to O within 1.3. An initial-state shift can have the wrong sign beside a defect: in our first 450 or so defects, r²SCAN's hole added 0.4 to 1.0 eV at a hydroxyl, and took 0.3 to 1.0 eV from a metal with trapped electrons, 0.2 ± 0.1 from a hydride's metal and 0.1 ± 0.2 from an O beside a vacancy. Beside a charged defect that was alone, with no free carriers, the shifts would be roughly 0.2 eV higher for each positive charge and lower for each negative one, which can be 100% of them, and that isn't added. The few drawn atoms leave the zero of the shifts with a hole unsure by about 0.04 eV, or 8% of a shift of 0.5 eV. In five defects' cells, a cutoff of 600 eV or four k-points moved r²SCAN's shifts by at most 0.01 eV, or 2% of their mean size. Between gases, such shifts were within about 5% of those of PySCF with all electrons, though each metal had only two or three gases. No larger cell was tried, and no second code has repeated a film. Against hydroxyls' measured O 1s shifts in eight crystalline hydroxides and oxyhydroxides, r²SCAN's were 14% (0.16 eV) off on average, mostly too small, which passes our bar of 25%. LAK's and HSE06's were 12% off. In amorphous InGaZnO₄, ZnGa₂O₄ and ZnAl₂O₄, seven separations of O 1s from a metal's line, less the same in that metal's own oxide, were 92% (0.23 eV) off in r²SCAN, which misses that bar, though the sources themselves scatter by 0.1 to 0.3 eV. The shifts of metal–metal bonds in GaSe and InSe had the right sign and were 33% too small, but are too few for a test. No shift at a vacancy or a hydride was checked. Sites with no such form, which can be most of them, give no value. Two sites that lead to one form count once, and a quantity is over those that have it in all its methods. The methods share their atoms, so they can agree on a difference that is only the sample's scatter."], "members": [{"member": "In:Ga:Zn = 1:0:0, cooled at 30 K/ps", "note": "Over 21 values, with a standard error of about 0.17. In 15, the form is shallow in r²SCAN, and may ionise in a larger cell. In 5, the form relaxes to another structure in HSE06. In 4, the form leaves a lasting rearrangement of the film.", "r²SCAN": 0.14}, {"member": "In:Ga:Zn = 3:1:0, cooled at 10 K/ps", "note": "Over 28 values, with a standard error of about 0.13. In 12, the form is shallow in r²SCAN, and may ionise in a larger cell. In 2, the form leaves a lasting rearrangement of the film. In 2, the form relaxes to another structure in HSE06.", "r²SCAN": -0.11}, {"member": "In:Ga:Zn = 2:1:0, cooled at 10 K/ps", "note": "Over 29 values, with a standard error of about 0.23. In 5, the form leaves a lasting rearrangement of the film. In 8, the form is shallow in r²SCAN, and may ionise in a larger cell. In 2, the form relaxes to another structure in HSE06.", "r²SCAN": 0.31}, {"member": "In:Ga:Zn = 1:1:0, cooled at 10 K/ps", "note": "Over 32 values, with a standard error of about 0.13. In 1, the form is shallow in r²SCAN, and may ionise in a larger cell. In 4, the form leaves a lasting rearrangement of the film. In 1, the form relaxes to another structure in HSE06.", "r²SCAN": -0.09}, {"member": "In:Ga:Zn = 1:2:0, cooled at 10 K/ps", "note": "Over 33 values, with a standard error of about 0.19. In 4, the form leaves a lasting rearrangement of the film. In 1, the form is shallow in r²SCAN, and may ionise in a larger cell.", "r²SCAN": 0.3}, {"member": "In:Ga:Zn = 1:5:0, cooled at 10 K/ps", "note": "Over 32 values, with a standard error of about 0.22. In 6, the form leaves a lasting rearrangement of the film.", "r²SCAN": -0.06}, {"member": "In:Ga:Zn = 0:1:0, cooled at 10 K/ps", "note": "Over 33 values, with a standard error of about 0.17. In 6, the form leaves a lasting rearrangement of the film. In 1, the form lies over another that a wider search found at its site.", "r²SCAN": 0.27}]}, {"quantity": "the mean over a film of the Ga 2p shift of a metal with a share of the trapped electrons at charge 0, with the hole, in eV", "methods_and_checks": ["Plane-wave PAW DFT in VASP 6.6.1, with the potentials In_d, Ga_d_GW, Zn, O and H, at 450 eV, in a periodic amorphous cell of about 72 metal atoms, made self-consistent at the one k-point (¼, ¼, ¼). Each run begins with a rough one in PBEsol, which in a charged cell gives a BRMIX warning, as it starts from neutral atoms. Every run is a single point at a structure that r²SCAN relaxed in our DFT code, in a cell that a learned potential had quenched. A defect's structure is a minimum from a search about one site. It needn't be the lowest there, nor its charge the stable one. The cell has one defect for about 100 O, and a uniform background cancels any charge. Its O are matched to the perfect film's by the least movement, which also names any vacant site, and a distance from the defect is from the nearest of that site and its H. r²SCAN and LAK are meta-GGAs, and HSE06 is a screened hybrid. A shift is a core electron's binding energy, as XPS sees it, less its element's mean in the perfect cell. An initial-state shift has no hole, and is that of the depth of r²SCAN's 1s level, for the metals too. A shift with the hole comes from the cost in total energy of taking an electron from one atom's O 1s, In 3d, Ga 2p or Zn 2p shell and out of the cell, while the valence electrons relax, without spin, and the atoms and the other core electrons are held. That cost less the 1s level's depth is set against its mean over eight O, or two atoms of that metal, drawn at random from the perfect cell, and the difference is added to the initial-state shift. A defect's cell is aligned with the perfect one on the levels of the half of the atoms that lie furthest from the defect. The atoms described are any hydroxyl's O, the nearest metal to any H on metal and, where electrons are trapped, the nearby metal or pair of metals whose spheres gain most s electrons in r²SCAN. Beside an H, those must also match the metals that hold the electrons in our DFT code. If that leaves no O or no metal, the most changed one is added, which is that within 4 Å whose 1s level the defect moves most, up or down. In, Ga and Zn count as bonded to O within 2.65, 2.35 and 2.5 Å, and to H within 2.45, 2.2 and 2.25, and H to O within 1.3. An initial-state shift can have the wrong sign beside a defect: in our first 450 or so defects, r²SCAN's hole added 0.4 to 1.0 eV at a hydroxyl, and took 0.3 to 1.0 eV from a metal with trapped electrons, 0.2 ± 0.1 from a hydride's metal and 0.1 ± 0.2 from an O beside a vacancy. Beside a charged defect that was alone, with no free carriers, the shifts would be roughly 0.2 eV higher for each positive charge and lower for each negative one, which can be 100% of them, and that isn't added. The few drawn atoms leave the zero of the shifts with a hole unsure by about 0.04 eV, or 8% of a shift of 0.5 eV. In five defects' cells, a cutoff of 600 eV or four k-points moved r²SCAN's shifts by at most 0.01 eV, or 2% of their mean size. Between gases, such shifts were within about 5% of those of PySCF with all electrons, though each metal had only two or three gases. No larger cell was tried, and no second code has repeated a film. Against hydroxyls' measured O 1s shifts in eight crystalline hydroxides and oxyhydroxides, r²SCAN's were 14% (0.16 eV) off on average, mostly too small, which passes our bar of 25%. LAK's and HSE06's were 12% off. In amorphous InGaZnO₄, ZnGa₂O₄ and ZnAl₂O₄, seven separations of O 1s from a metal's line, less the same in that metal's own oxide, were 92% (0.23 eV) off in r²SCAN, which misses that bar, though the sources themselves scatter by 0.1 to 0.3 eV. The shifts of metal–metal bonds in GaSe and InSe had the right sign and were 33% too small, but are too few for a test. No shift at a vacancy or a hydride was checked. Sites with no such form, which can be most of them, give no value. Two sites that lead to one form count once, and a quantity is over those that have it in all its methods. The methods share their atoms, so they can agree on a difference that is only the sample's scatter."], "members": [{"member": "In:Ga:Zn = 3:1:0, cooled at 10 K/ps", "note": "Over 14 values, with a standard error of about 0.09. In 3, the form is shallow in r²SCAN, and may ionise in a larger cell. In 1, the form relaxes to another structure in HSE06.", "r²SCAN": -0.48, "LAK": -0.52, "HSE06": -0.52}, {"member": "In:Ga:Zn = 2:1:0, cooled at 10 K/ps", "note": "Over 16 values, with a standard error of about 0.07. In 5, the form leaves a lasting rearrangement of the film. In 3, the form is shallow in r²SCAN, and may ionise in a larger cell. In 2, the form relaxes to another structure in HSE06.", "r²SCAN": -0.41, "LAK": -0.45, "HSE06": -0.44}, {"member": "In:Ga:Zn = 1:1:0, cooled at 10 K/ps", "note": "Over 30 values, with a standard error of about 0.04. In 1, the form is shallow in r²SCAN, and may ionise in a larger cell. In 4, the form leaves a lasting rearrangement of the film. In 1, the form relaxes to another structure in HSE06.", "r²SCAN": -0.45, "LAK": -0.49, "HSE06": -0.49}, {"member": "In:Ga:Zn = 1:2:0, cooled at 10 K/ps", "note": "Over 38 values, with a standard error of about 0.04. In 5, the form leaves a lasting rearrangement of the film. In 1, the form is shallow in r²SCAN, and may ionise in a larger cell.", "r²SCAN": -0.38, "LAK": -0.4, "HSE06": -0.4}, {"member": "In:Ga:Zn = 1:5:0, cooled at 10 K/ps", "note": "Over 50 values, with a standard error of about 0.04. In 11, the form leaves a lasting rearrangement of the film.", "r²SCAN": -0.44, "LAK": -0.46, "HSE06": -0.48}, {"member": "In:Ga:Zn = 0:1:0, cooled at 10 K/ps", "note": "Over 60 values, with a standard error of about 0.04. In 12, the form leaves a lasting rearrangement of the film. In 2, the form lies over another that a wider search found at its site.", "r²SCAN": -0.35, "LAK": -0.37, "HSE06": -0.39}], "agreement": {"margin": 0.12, "all methods": {"on_each_member's_sign": {"agree": 6, "disagree": 0}, "on_each_pair's_order": {"agree": 1, "disagree": 0, "too_close_to_tell": 14}}, "LAK against r²SCAN": {"on_each_member's_sign": {"agree": 6, "disagree": 0}, "on_each_pair's_order": {"agree": 1, "disagree": 0, "too_close_to_tell": 14}, "mean_difference": -0.03, "mean_absolute_difference_as_percent_of_the_mean_size": 7.2, "mean_absolute_difference_in_changes_between_members_as_percent_of_their_mean_size": null}, "HSE06 against r²SCAN": {"on_each_member's_sign": {"agree": 6, "disagree": 0}, "on_each_pair's_order": {"agree": 1, "disagree": 0, "too_close_to_tell": 14}, "mean_difference": -0.035, "mean_absolute_difference_as_percent_of_the_mean_size": 8.4, "mean_absolute_difference_in_changes_between_members_as_percent_of_their_mean_size": null}}}, {"quantity": "the mean over a film of the Ga 2p shift of the most changed metal within 4 Å at charge +2, with the hole, in eV", "methods_and_checks": ["Plane-wave PAW DFT in VASP 6.6.1, with the potentials In_d, Ga_d_GW, Zn, O and H, at 450 eV, in a periodic amorphous cell of about 72 metal atoms, made self-consistent at the one k-point (¼, ¼, ¼). Each run begins with a rough one in PBEsol, which in a charged cell gives a BRMIX warning, as it starts from neutral atoms. Every run is a single point at a structure that r²SCAN relaxed in our DFT code, in a cell that a learned potential had quenched. A defect's structure is a minimum from a search about one site. It needn't be the lowest there, nor its charge the stable one. The cell has one defect for about 100 O, and a uniform background cancels any charge. Its O are matched to the perfect film's by the least movement, which also names any vacant site, and a distance from the defect is from the nearest of that site and its H. r²SCAN and LAK are meta-GGAs, and HSE06 is a screened hybrid. A shift is a core electron's binding energy, as XPS sees it, less its element's mean in the perfect cell. An initial-state shift has no hole, and is that of the depth of r²SCAN's 1s level, for the metals too. A shift with the hole comes from the cost in total energy of taking an electron from one atom's O 1s, In 3d, Ga 2p or Zn 2p shell and out of the cell, while the valence electrons relax, without spin, and the atoms and the other core electrons are held. That cost less the 1s level's depth is set against its mean over eight O, or two atoms of that metal, drawn at random from the perfect cell, and the difference is added to the initial-state shift. A defect's cell is aligned with the perfect one on the levels of the half of the atoms that lie furthest from the defect. The atoms described are any hydroxyl's O, the nearest metal to any H on metal and, where electrons are trapped, the nearby metal or pair of metals whose spheres gain most s electrons in r²SCAN. Beside an H, those must also match the metals that hold the electrons in our DFT code. If that leaves no O or no metal, the most changed one is added, which is that within 4 Å whose 1s level the defect moves most, up or down. In, Ga and Zn count as bonded to O within 2.65, 2.35 and 2.5 Å, and to H within 2.45, 2.2 and 2.25, and H to O within 1.3. An initial-state shift can have the wrong sign beside a defect: in our first 450 or so defects, r²SCAN's hole added 0.4 to 1.0 eV at a hydroxyl, and took 0.3 to 1.0 eV from a metal with trapped electrons, 0.2 ± 0.1 from a hydride's metal and 0.1 ± 0.2 from an O beside a vacancy. Beside a charged defect that was alone, with no free carriers, the shifts would be roughly 0.2 eV higher for each positive charge and lower for each negative one, which can be 100% of them, and that isn't added. The few drawn atoms leave the zero of the shifts with a hole unsure by about 0.04 eV, or 8% of a shift of 0.5 eV. In five defects' cells, a cutoff of 600 eV or four k-points moved r²SCAN's shifts by at most 0.01 eV, or 2% of their mean size. Between gases, such shifts were within about 5% of those of PySCF with all electrons, though each metal had only two or three gases. No larger cell was tried, and no second code has repeated a film. Against hydroxyls' measured O 1s shifts in eight crystalline hydroxides and oxyhydroxides, r²SCAN's were 14% (0.16 eV) off on average, mostly too small, which passes our bar of 25%. LAK's and HSE06's were 12% off. In amorphous InGaZnO₄, ZnGa₂O₄ and ZnAl₂O₄, seven separations of O 1s from a metal's line, less the same in that metal's own oxide, were 92% (0.23 eV) off in r²SCAN, which misses that bar, though the sources themselves scatter by 0.1 to 0.3 eV. The shifts of metal–metal bonds in GaSe and InSe had the right sign and were 33% too small, but are too few for a test. No shift at a vacancy or a hydride was checked. Sites with no such form, which can be most of them, give no value. Two sites that lead to one form count once, and a quantity is over those that have it in all its methods. The methods share their atoms, so they can agree on a difference that is only the sample's scatter."], "members": [{"member": "In:Ga:Zn = 3:1:0, cooled at 10 K/ps", "note": "Over 8 values, with a standard error of about 0.13. In 2, the form leaves a lasting rearrangement of the film. In 2, the form lies over another that a wider search found at its site. In 1, the form relaxes to another structure in HSE06.", "r²SCAN": 0.14, "LAK": 0.16, "HSE06": 0.15}, {"member": "In:Ga:Zn = 2:1:0, cooled at 10 K/ps", "note": "Over 14 values, with a standard error of about 0.07. In 6, the form leaves a lasting rearrangement of the film. In 2, the form relaxes to another structure in HSE06. In 5, the form lies over another that a wider search found at its site.", "r²SCAN": 0.25, "LAK": 0.25, "HSE06": 0.27}, {"member": "In:Ga:Zn = 1:1:0, cooled at 10 K/ps", "note": "Over 11 values, with a standard error of about 0.14. In 4, the form leaves a lasting rearrangement of the film. In 5, the form lies over another that a wider search found at its site.", "r²SCAN": 0.11, "LAK": 0.11, "HSE06": 0.12}, {"member": "In:Ga:Zn = 1:2:0, cooled at 10 K/ps", "note": "Over 21 values, with a standard error of about 0.09. In 8, the form leaves a lasting rearrangement of the film. In 8, the form lies over another that a wider search found at its site.", "r²SCAN": 0.43, "LAK": 0.43, "HSE06": 0.46}, {"member": "In:Ga:Zn = 1:5:0, cooled at 10 K/ps", "note": "Over 32 values, with a standard error of about 0.08. In 8, the form lies over another that a wider search found at its site. In 15, the form leaves a lasting rearrangement of the film.", "r²SCAN": 0.4, "LAK": 0.4, "HSE06": 0.43}, {"member": "In:Ga:Zn = 0:1:0, cooled at 10 K/ps", "note": "Over 39 values, with a standard error of about 0.06. In 10, the form lies over another that a wider search found at its site. In 15, the form leaves a lasting rearrangement of the film. In 2, the form relaxes to another structure in HSE06.", "r²SCAN": 0.45, "LAK": 0.45, "HSE06": 0.48}], "agreement": {"margin": 0.2, "all methods": {"on_each_member's_sign": {"agree": 4, "disagree": 0, "too_close_to_tell": 2}, "on_each_pair's_order": {"agree": 6, "disagree": 0, "too_close_to_tell": 9}}, "LAK against r²SCAN": {"on_each_member's_sign": {"agree": 4, "disagree": 0, "too_close_to_tell": 2}, "on_each_pair's_order": {"agree": 6, "disagree": 0, "too_close_to_tell": 9}, "mean_difference": 0.00333, "mean_absolute_difference_as_percent_of_the_mean_size": 1.1, "mean_absolute_difference_in_changes_between_members_as_percent_of_their_mean_size": null}, "HSE06 against r²SCAN": {"on_each_member's_sign": {"agree": 4, "disagree": 0, "too_close_to_tell": 2}, "on_each_pair's_order": {"agree": 6, "disagree": 0, "too_close_to_tell": 9}, "mean_difference": 0.0217, "mean_absolute_difference_as_percent_of_the_mean_size": 7.3, "mean_absolute_difference_in_changes_between_members_as_percent_of_their_mean_size": null}}}]}